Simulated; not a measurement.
{"formula": "Na2NbSe3", "space_group": "P-1", "property": "orbital make-up of the electronic states", "method": {"name": "r²SCAN, with Löwdin's projections of the states", "program": "our DFT code", "known_error": "In our tests on 61 crystals, our DFT code and VASP agreed within 0.05 eV on a centre and 1 point on a share nine times in ten, but another choice of orbitals often changes a share by 10 to 60% of itself, and typically moves a centre by 0.1 eV, or by 0.3 for an early metal's d and 0.7 for a metal's p."}, "notes": ["Our DFT code projects the states on free atoms' orbitals, made orthogonal by Löwdin's method, and our own script averages over energy, so counts and shares are approximate.", "A shell's centre is the mean energy of the middle 80% of its filled states, over all its element's atoms, and its marks are the means around their 10% and 90% points. Its count includes its share of the bonds, so a formally empty shell has one too.", "Energies are from the valence-band top, and states are counted down to −17 eV. A shell may have gaps between its marks, so its centre is a mean and needn't be a level. Weight in a distant band can pull a mark far out, and the centre too.", "The shares of the highest filled and the lowest empty state are means over any states that are degenerate with them. Those within 0.3 eV can differ, since a flatter band nearby can outweigh that state.", "The rest of the states lies in shells that aren't named, such as most elements' outer s, or in no orbital, as between the atoms. Most metals' empty p shells aren't projected on, so their neighbours' counts and shares take in part of that weight.", "These states are calculated without spin–orbit coupling, which would split Se 4p."], "values": {"filled_shells": {"Nb 4d": {"electrons_per_atom": 3.9, "centre_eV": null, "lower_mark_eV": null, "upper_mark_eV": -0.2}, "Se 4p": {"electrons_per_atom": 4.8, "centre_eV": -2.64, "lower_mark_eV": -4.2, "upper_mark_eV": -1.1}}, "shares_within_0.3_eV_of_the_valence_band_top_percent": {"Nb 4d": 73, "Se 4p": 22, "the rest": 4}, "shares_within_0.3_eV_of_the_conduction_band_bottom_percent": {"Nb 4d": 71, "Se 4p": 21, "the rest": 8}, "shares_of_the_highest_filled_state_percent": {"Nb 4d": 72, "Se 4p": 25, "the rest": 3}, "shares_of_the_lowest_empty_state_percent": {"Nb 4d": 73, "Se 4p": 19, "the rest": 8}}, "structure": {"cell": {"a": 6.686, "b": 6.697, "c": 7.313, "alpha": 82.32, "beta": 71.21, "gamma": 61.31}, "sites": [["Na", "1a", 0, 0, 0], ["Na", "1f", 0.5, 0, 0.5], ["Na", "2i", 0.129, 0.6991, 0.4994], ["Nb", "2i", 0.3615, 0.3662, 0.0029], ["Se", "2i", 0.0646, 0.3716, 0.7904], ["Se", "2i", 0.302, 0.993, 0.2076], ["Se", "2i", 0.4363, 0.6429, 0.754]], "relaxed_in": "r²SCAN", "starting_structure": "a calculated one from the Alexandria database"}, "ground_state": {"method": "r²SCAN", "program": "our DFT code", "energy_above_hull_meV_per_atom": 33, "magnetic_order": "none"}, "notes_on_the_results": {"notes": ["Part of Nb 4d lies far down, among the s bands, which pull its lower mark down to −7.3 eV, and can pull its centre too, which comes out at −2.74 eV, so neither is given as a value.", "The remaining notes are on the crystal's structure and ground state.", "At its size, the gap in r²SCAN is typically 20 to 40% too narrow, by our tests, and can be under half the real one."]}, "run_times": {"this_property": ["Our DFT code, r²SCAN single point with density of states (12 atoms, 5×5×5 k-mesh, 800-point k-mesh for the density of states): 85 s on 16 vCPUs (Intel Xeon)."]}}